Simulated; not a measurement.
{"formula": "Ca2GaMoO6", "space_group": "P2_1/c", "property": "Bader charges", "method": {"name": "r²SCAN+U (U = 2.7 eV on Mo), with Bader's analysis of the density", "program": "our DFT code", "known_error": "In our tests on over 100 crystals, our DFT code's and VASP's mean charges of an element differed by 0.01 e in the median, and by about 0.3 e at most, in perchlorates, where our DFT code's match a calculation with all the electrons."}, "notes": ["Sites are numbered by element in the order of the structure's list, and are given only where an element's atoms differ by 0.05 e or more.", "A Bader charge is not an oxidation state: in a salt it's usually smaller, and in an alloy it also counts how the atoms share the space.", "Our own script averages the atoms' charges, and gives any maximum of the density on a bond between two like atoms of a non-metal or metalloid to those atoms.", "The remaining notes are on the crystal's structure and ground state.", "The gap in r²SCAN+U may be too narrow, but a U on Mo or W can also open a gap in a crystal that is really a metal.", "r²SCAN+U can choose the wrong magnetic order, or give one to a crystal that really has none.", "A U can give moments to a compound with one d electron that really has none, as it does the metal SrVO₃, and VO₂, whose ions really pair."], "structure": {"cell": {"a": 5.38, "b": 5.474, "c": 9.424, "beta": 125.3}, "sites": [["Ca", "4e", 0.2562, 0.0472, 0.7467], ["Ga", "2a", 0, 0, 0], ["Mo", "2d", 0.5, 0, 0.5], ["O", "4e", 0.1617, 0.0236, 0.2466], ["O", "4e", 0.2493, 0.7101, 0.0469], ["O", "4e", 0.3453, 0.2156, 0.0412]], "relaxed_in": "r²SCAN+U (U = 2.7 eV on Mo)", "starting_structure": "a calculated one from the Alexandria database"}, "values": {"mean_charges_e": {"Ca": 1.6, "Ga": 2.03, "Mo": 2.63, "O": -1.31}, "charges_of_unlike_sites_e": {"O1": -1.32, "O2": -1.33, "O3": -1.28}, "mean_basin_volumes_Å3": {"Ca": 11.3, "Ga": 6.8, "Mo": 9.2, "O": 12.5}}, "ground_state": {"method": "r²SCAN+U", "program": "our DFT code", "energy_above_hull_meV_per_atom": 26, "magnetic_order": "ferromagnetic"}, "run_times": {"this_property": ["Our DFT code, r²SCAN+U single point with Bader charges (20 atoms, 192 k-points, spin-polarised): 31 s on 16 vCPUs (AMD EPYC)."]}}